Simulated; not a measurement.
{"material": "amorphous Sc₁O₁.₀₉N₀.₂₇ on GaAs", "family": "amorphous insulators on silicon, germanium and other cubic channels", "design": {"channel": "GaAs", "host": "Sc", "guest": null, "share": 0.1, "nitrogen": 0.2}, "what": "one periodic stack of amorphous Sc₁O₁.₀₉N₀.₂₇ and GaAs(001), with two interfaces", "formula": "Ga48Sc58As40N18O72", "method": "A stack is periodic, with two abrupt interfaces on GaAs(001), and has no native oxide, interlayer, hydrogen or fixed charge. Both of the channel's faces end in Ga. The insulator has just enough extra anions to take the electrons of the faces' cut bonds. The insulator was melted and quenched between the faces by the learned potential PET-MAD, with every mass set to 25 u, under restraints that keep the channel whole, its back bonds free of anions, the anions apart and the film unpolarised. Then r²SCAN relaxed it for up to about eight steps at one k-point, with the channel's inner planes held, and lined up the two sides by the potentials at their atoms. The insulator's edges are medians over 6 cells of the glass alone, which PET-MAD quenched and r²SCAN relaxed. They are from PBE0 with 1/ε∞ of exact exchange, in one snapshot of PET-MAD's zero-point and 300 K vibrations. The channel's edges are HSE06's at r²SCAN's lattice, with the valence edge raised as spin–orbit coupling raises r²SCAN's. The code is our DFT code, but for the channel's lattice and spin–orbit shift and the glass's ε∞, which are VASP's.", "check_against_measurements": {"summary": "This method failed its check, against internal photoemission from one group on 12 channels and photoemission from seven groups on silicon. Between channels, a change in the insulator's conduction edge over the channel's valence edge was 0.68 eV off (root mean square), where 0.5 was allowed and predicting no change gives 0.70. A change of insulator was 0.69 eV off for electrons, against 0.64, and 0.87 for holes, against 0.92. Without silica, both were about twice as far off as predicting no change. Against internal photoemission, the conduction edges of insulators other than silica lay 0.5 eV too low on silicon, on average, and 0.5 eV too high on germanium. Barriers for holes were 0.7 eV too high on average, and Al₂O₃'s and HfO₂'s on silicon 0.9 to 2.3 eV too high. Nine of the alloy channels weren't compared, SiGe among them. The channel's gap, which the barrier for electrons subtracts, is unchecked, as are the density, the permittivity and the bonds.", "properties": {}}, "caveats": ["The potential feels no long-range field, and it sets where the ions near the interface end up, and so the interface's dipole. Melting eight pairs again in r²SCAN moved their mean barriers by up to 0.7 eV, and the standard errors leave that out.", "A stack has a gap if r²SCAN gives it over 0.3 eV at its one k-point. The others are averaged in, and the mean is unsound if they are the majority.", "By our own rule, a cell is partly crystallised if its cations' strongest Bragg peak is over half a perfect crystal's. Glassy ones have 0.15 to 0.4 of it, and some lie between.", "The hybrid's gaps of these glasses can miss those of real films by about 2 eV either way. Silica's is 9.9 eV against a measured 8.9 (Afanas'ev and Stesmans, 2000)."], "this_stack": {"electron_barrier_ev": 1.437, "hole_barrier_ev": 1.587, "r2scan_gap_at_one_k_point_ev": 1.474}, "mean_of_all_stacks": {"electron_barrier_ev": 1.56, "hole_barrier_ev": 1.468, "percent_with_a_gap": 100.0}, "partly_crystallised": false, "strongest_bragg_peak_of_the_cations": 0.232, "mean_atom_of_the_channel_faces": {"bonds_to_insulator_anions": 1.75, "bonds_to_insulator_cations": 0.25, "bonds_along_the_face": 0.0, "share_with_under_four_bonds": 0.25}, "largest_force_left_ev_angstrom": 0.058, "quench_ps": 13.8, "structure_from_learned_potential": {"lattice_angstrom": [[11.336, 0.0, 0.0], [0.0, 11.336, 0.0], [0.0, 0.0, 32.468]], "sites_fractional": [["Ga", 0.9744, 0.9454, 0.4271], ["Ga", 0.2296, 0.2495, 0.4324], ["Ga", 0.9482, 0.4849, 0.4418], ["Ga", 0.2696, 0.7747, 0.441], ["Ga", 0.4691, 0.0034, 0.4469], ["Ga", 0.7917, 0.2608, 0.4458], ["Ga", 0.5542, 0.5254, 0.4472], ["Ga", 0.7507, 0.7505, 0.4307], ["As", 0.1042, 0.3822, 0.3952], ["As", 0.3721, 0.1298, 0.3932], ["As", 0.1344, 0.8612, 0.3884], ["As", 0.3876, 0.6223, 0.4022], ["As", 0.6327, 0.3653, 0.3992], ["As", 0.8807, 0.121, 0.3941], ["As", 0.6162, 0.8895, 0.3981], ["As", 0.8692, 0.6188, 0.389], ["Ga", 0.9989, 0.2474, 0.3487], ["Ga", 0.2508, 0.0028, 0.3483], ["Ga", 0.9983, 0.7426, 0.3471], ["Ga", 0.2512, 0.5015, 0.3533], ["Ga", 0.503, 0.2525, 0.3506], ["Ga", 0.7461, 0.0016, 0.351], ["Ga", 0.5011, 0.7529, 0.3529], ["Ga", 0.7431, 0.4916, 0.3491], ["As", 0.125, 0.125, 0.3055], ["As", 0.375, 0.375, 0.3055], ["As", 0.125, 0.625, 0.3055], ["As", 0.375, 0.875, 0.3055], ["As", 0.625, 0.125, 0.3055], ["As", 0.875, 0.375, 0.3055], ["As", 0.625, 0.625, 0.3055], ["As", 0.875, 0.875, 0.3055], ["Ga", 0.0, 0.0, 0.2619], ["Ga", 0.25, 0.25, 0.2619], ["Ga", 0.0, 0.5, 0.2619], ["Ga", 0.25, 0.75, 0.2619], ["Ga", 0.5, 0.0, 0.2619], ["Ga", 0.75, 0.25, 0.2619], ["Ga", 0.5, 0.5, 0.2619], ["Ga", 0.75, 0.75, 0.2619], ["As", 0.125, 0.375, 0.2182], ["As", 0.375, 0.125, 0.2182], ["As", 0.125, 0.875, 0.2182], ["As", 0.375, 0.625, 0.2182], ["As", 0.625, 0.375, 0.2182], ["As", 0.875, 0.125, 0.2182], ["As", 0.625, 0.875, 0.2182], ["As", 0.875, 0.625, 0.2182], ["Ga", 0.0, 0.25, 0.1746], ["Ga", 0.25, 0.0, 0.1746], ["Ga", 0.0, 0.75, 0.1746], ["Ga", 0.25, 0.5, 0.1746], ["Ga", 0.5, 0.25, 0.1746], ["Ga", 0.75, 0.0, 0.1746], ["Ga", 0.5, 0.75, 0.1746], ["Ga", 0.75, 0.5, 0.1746], ["As", 0.125, 0.125, 0.1309], ["As", 0.375, 0.375, 0.1309], ["As", 0.125, 0.625, 0.1309], ["As", 0.375, 0.875, 0.1309], ["As", 0.625, 0.125, 0.1309], ["As", 0.875, 0.375, 0.1309], ["As", 0.625, 0.625, 0.1309], ["As", 0.875, 0.875, 0.1309], ["Ga", 0.9951, 0.0057, 0.0865], ["Ga", 0.2526, 0.2518, 0.0869], ["Ga", 0.003, 0.5089, 0.0845], ["Ga", 0.2433, 0.7567, 0.0863], ["Ga", 0.4958, 0.0026, 0.0867], ["Ga", 0.7526, 0.2489, 0.088], ["Ga", 0.5032, 0.4991, 0.0875], ["Ga", 0.7488, 0.7504, 0.0865], ["As", 0.1347, 0.3798, 0.042], ["As", 0.3794, 0.1316, 0.0393], ["As", 0.1211, 0.8873, 0.0378], ["As", 0.3734, 0.6271, 0.0433], ["As", 0.6335, 0.3746, 0.0428], ["As", 0.8778, 0.1359, 0.0432], ["As", 0.6334, 0.892, 0.0429], ["As", 0.8761, 0.6378, 0.0383], ["Ga", 0.005, 0.2589, 0.9959], ["Ga", 0.1997, 0.0667, 0.0036], ["Ga", 0.9393, 0.8263, 0.001], ["Ga", 0.3035, 0.4543, 0.0031], ["Ga", 0.5439, 0.2247, 0.9971], ["Ga", 0.7504, 0.0295, 0.9932], ["Ga", 0.5134, 0.7529, 0.0092], ["Ga", 0.798, 0.4589, 0.0014], ["Sc", 0.9886, 0.2544, 0.6594], ["Sc", 0.879, 0.2432, 0.8312], ["O", 0.5183, 0.1294, 0.4828], ["Sc", 0.1155, 0.6666, 0.6722], ["O", 0.2049, 0.2367, 0.594], ["O", 0.8386, 0.668, 0.5398], ["N", 0.1197, 0.1626, 0.9686], ["O", 0.2616, 0.0059, 0.6294], ["Sc", 0.8355, 0.0931, 0.5986], ["O", 0.3193, 0.8094, 0.5715], ["Sc", 0.5796, 0.8264, 0.9051], ["Sc", 0.1066, 0.4561, 0.8611], ["Sc", 0.4572, 0.3039, 0.4871], ["O", 0.5356, 0.7112, 0.9556], ["O", 0.4963, 0.6498, 0.5656], ["O", 0.3213, 0.4456, 0.611], ["N", 0.409, 0.4097, 0.9637], ["O", 0.766, 0.9451, 0.6265], ["O", 0.4227, 0.4883, 0.7189], ["N", 0.4263, 0.8291, 0.7344], ["Sc", 0.3478, 0.9215, 0.6791], ["Sc", 0.6055, 0.9047, 0.7281], ["Sc", 0.0921, 0.4939, 0.7645], ["Sc", 0.4215, 0.7211, 0.6149], ["O", 0.9831, 0.139, 0.5503], ["O", 0.2051, 0.7793, 0.8598], ["O", 0.2877, 0.7475, 0.6634], ["N", 0.9908, 0.7645, 0.7044], ["Sc", 0.2829, 0.0032, 0.7715], ["Sc", 0.8739, 0.989, 0.9044], ["O", 0.9614, 0.87, 0.5506], ["Sc", 0.5415, 0.4726, 0.7662], ["Sc", 0.6838, 0.6454, 0.671], ["O", 0.761, 0.2293, 0.56], ["O", 0.3111, 0.5555, 0.5294], ["O", 0.8753, 0.8317, 0.4567], ["Sc", 0.8775, 0.5605, 0.6041], ["Sc", 0.5453, 0.5311, 0.9472], ["Sc", 0.2658, 0.3986, 0.7038], ["Sc", 0.5683, 0.6069, 0.8478], ["N", 0.9093, 0.371, 0.9709], ["O", 0.0404, 0.9555, 0.4795], ["Sc", 0.3886, 0.2667, 0.6092], ["Sc", 0.3212, 0.9134, 0.8735], ["O", 0.9436, 0.8893, 0.8574], ["O", 0.7127, 0.1742, 0.636], ["O", 0.4471, 0.6164, 0.7972], ["Sc", 0.8041, 0.822, 0.5724], ["Sc", 0.3665, 0.6599, 0.7119], ["Sc", 0.7436, 0.5284, 0.5103], ["Sc", 0.2194, 0.2422, 0.5288], ["Sc", 0.4691, 0.8014, 0.7959], ["Sc", 0.9013, 0.0171, 0.514], ["O", 0.5089, 0.6218, 0.6609], ["N", 0.6293, 0.8778, 0.7936], ["O", 0.6463, 0.158, 0.8417], ["O", 0.7149, 0.5071, 0.9524], ["Sc", 0.9175, 0.3159, 0.5427], ["O", 0.9242, 0.1026, 0.7938], ["O", 0.1397, 0.5869, 0.8156], ["Sc", 0.0517, 0.0345, 0.8307], ["Sc", 0.6585, 0.1198, 0.5253], ["O", 0.1054, 0.3861, 0.537], ["O", 0.1912, 0.1224, 0.8002], ["O", 0.7858, 0.1348, 0.4829], ["O", 0.4111, 0.1397, 0.7661], ["O", 0.2653, 0.5209, 0.8847], ["O", 0.4607, 0.9631, 0.9085], ["O", 0.1966, 0.1461, 0.475], ["O", 0.6858, 0.709, 0.8723], ["N", 0.1955, 0.5672, 0.7157], ["O", 0.0201, 0.5796, 0.481], ["Sc", 0.3697, 0.9758, 0.5839], ["N", 0.9661, 0.1411, 0.8779], ["Sc", 0.1261, 0.0783, 0.5969], ["O", 0.4825, 0.8823, 0.6254], ["O", 0.7943, 0.4507, 0.5632], ["O", 0.9009, 0.9988, 0.7132], ["O", 0.6741, 0.6361, 0.4628], ["O", 0.6059, 0.3428, 0.7179], ["Sc", 0.2981, 0.6417, 0.845], ["O", 0.6905, 0.5619, 0.7283], ["O", 0.1046, 0.8931, 0.79], ["O", 0.7478, 0.481, 0.6486], ["Sc", 0.8268, 0.1369, 0.7448], ["N", 0.8609, 0.925, 0.9664], ["O", 0.2867, 0.3598, 0.4729], ["O", 0.4655, 0.3528, 0.8056], ["N", 0.8777, 0.697, 0.8063], ["O", 0.9885, 0.0926, 0.6341], ["O", 0.3972, 0.9556, 0.8186], ["Sc", 0.3002, 0.2614, 0.8026], ["O", 0.9553, 0.5295, 0.8806], ["Sc", 0.7851, 0.4006, 0.7288], ["O", 0.4095, 0.285, 0.6741], ["O", 0.877, 0.2662, 0.7042], ["Sc", 0.6012, 0.0287, 0.6314], ["Sc", 0.6014, 0.3286, 0.8478], ["Sc", 0.8545, 0.8623, 0.6723], ["Sc", 0.1271, 0.1678, 0.9043], ["Sc", 0.451, 0.4825, 0.5591], ["O", 0.9966, 0.3879, 0.8173], ["O", 0.7788, 0.3637, 0.8667], ["O", 0.1346, 0.3473, 0.6661], ["N", 0.7471, 0.9853, 0.5483], ["O", 0.2184, 0.2999, 0.8694], ["N", 0.7262, 0.792, 0.7056], ["N", 0.1878, 0.7455, 0.4923], ["O", 0.6641, 0.498, 0.8134], ["Sc", 0.0427, 0.7605, 0.8279], ["Sc", 0.5662, 0.0525, 0.8032], ["O", 0.9167, 0.5129, 0.7507], ["N", 0.5581, 0.4483, 0.5008], ["N", 0.8538, 0.3894, 0.4771], ["O", 0.7852, 0.2989, 0.7791], ["O", 0.5445, 0.3772, 0.6081], ["Sc", 0.2111, 0.9727, 0.4931], ["Sc", 0.8552, 0.5127, 0.8221], ["Sc", 0.3674, 0.3745, 0.9014], ["O", 0.4878, 0.2494, 0.8898], ["O", 0.3887, 0.2961, 0.5434], ["O", 0.2127, 0.9762, 0.7156], ["O", 0.6487, 0.0868, 0.7478], ["O", 0.8106, 0.7118, 0.6268], ["Sc", 0.7678, 0.8304, 0.8366], ["Sc", 0.7181, 0.3375, 0.6086], ["Sc", 0.1447, 0.4161, 0.6064], ["O", 0.5097, 0.0307, 0.6857], ["O", 0.9477, 0.3424, 0.6075], ["Sc", 0.5237, 0.4325, 0.6699], ["O", 0.4475, 0.7491, 0.8636], ["Sc", 0.5841, 0.095, 0.9037], ["O", 0.1893, 0.0242, 0.8795], ["Sc", 0.0002, 0.7557, 0.5016], ["Sc", 0.0488, 0.9183, 0.7311], ["Sc", 0.1794, 0.5098, 0.4962], ["O", 0.4894, 0.1109, 0.592], ["Sc", 0.5141, 0.1859, 0.7175], ["O", 0.5195, 0.4851, 0.8884], ["Sc", 0.354, 0.7285, 0.5215], ["Sc", 0.8462, 0.4373, 0.9172], ["N", 0.6366, 0.1256, 0.9651], ["N", 0.3696, 0.8901, 0.4721], ["Sc", 0.8455, 0.6814, 0.7443], ["N", 0.7039, 0.9512, 0.8873], ["O", 0.0515, 0.5718, 0.6215], ["O", 0.2392, 0.0498, 0.5467], ["O", 0.2149, 0.3578, 0.7616]]}, "structure_after_r2scan": {"lattice_angstrom": [[11.336, 0.0, 0.0], [0.0, 11.336, 0.0], [0.0, 0.0, 32.468]], "sites_fractional": [["Ga", 0.9696, 0.9441, 0.4269], ["Ga", 0.2232, 0.2406, 0.4315], ["Ga", 0.9365, 0.4819, 0.4436], ["Ga", 0.2724, 0.7729, 0.4389], ["Ga", 0.4666, 0.9988, 0.445], ["Ga", 0.7873, 0.2522, 0.446], ["Ga", 0.5477, 0.5177, 0.4472], ["Ga", 0.7445, 0.7434, 0.4311], ["As", 0.0997, 0.3796, 0.396], ["As", 0.3705, 0.1277, 0.3923], ["As", 0.1323, 0.8618, 0.3882], ["As", 0.3858, 0.6187, 0.4014], ["As", 0.631, 0.3621, 0.3987], ["As", 0.8782, 0.118, 0.3938], ["As", 0.6142, 0.8855, 0.3979], ["As", 0.867, 0.6161, 0.3892], ["Ga", 0.9969, 0.2458, 0.3488], ["Ga", 0.2489, 0.0015, 0.348], ["Ga", 0.9974, 0.7412, 0.3476], ["Ga", 0.2489, 0.4988, 0.3537], ["Ga", 0.5019, 0.2516, 0.3505], ["Ga", 0.7439, 0.9986, 0.3508], ["Ga", 0.4993, 0.7501, 0.3526], ["Ga", 0.7411, 0.4893, 0.3491], ["As", 0.125, 0.125, 0.3055], ["As", 0.375, 0.375, 0.3055], ["As", 0.125, 0.625, 0.3055], ["As", 0.375, 0.875, 0.3055], ["As", 0.625, 0.125, 0.3055], ["As", 0.875, 0.375, 0.3055], ["As", 0.625, 0.625, 0.3055], ["As", 0.875, 0.875, 0.3055], ["Ga", 0.0, 0.0, 0.2619], ["Ga", 0.25, 0.25, 0.2619], ["Ga", 0.0, 0.5, 0.2619], ["Ga", 0.25, 0.75, 0.2619], ["Ga", 0.5, 0.0, 0.2619], ["Ga", 0.75, 0.25, 0.2619], ["Ga", 0.5, 0.5, 0.2619], ["Ga", 0.75, 0.75, 0.2619], ["As", 0.125, 0.375, 0.2182], ["As", 0.375, 0.125, 0.2182], ["As", 0.125, 0.875, 0.2182], ["As", 0.375, 0.625, 0.2182], ["As", 0.625, 0.375, 0.2182], ["As", 0.875, 0.125, 0.2182], ["As", 0.625, 0.875, 0.2182], ["As", 0.875, 0.625, 0.2182], ["Ga", 0.0, 0.25, 0.1746], ["Ga", 0.25, 0.0, 0.1746], ["Ga", 0.0, 0.75, 0.1746], ["Ga", 0.25, 0.5, 0.1746], ["Ga", 0.5, 0.25, 0.1746], ["Ga", 0.75, 0.0, 0.1746], ["Ga", 0.5, 0.75, 0.1746], ["Ga", 0.75, 0.5, 0.1746], ["As", 0.125, 0.125, 0.1309], ["As", 0.375, 0.375, 0.1309], ["As", 0.125, 0.625, 0.1309], ["As", 0.375, 0.875, 0.1309], ["As", 0.625, 0.125, 0.1309], ["As", 0.875, 0.375, 0.1309], ["As", 0.625, 0.625, 0.1309], ["As", 0.875, 0.875, 0.1309], ["Ga", 0.9949, 0.0048, 0.0864], ["Ga", 0.2529, 0.2495, 0.0873], ["Ga", 0.0028, 0.5091, 0.0846], ["Ga", 0.2433, 0.7547, 0.0861], ["Ga", 0.4951, 0.0025, 0.0866], ["Ga", 0.7525, 0.2486, 0.0881], ["Ga", 0.5062, 0.4965, 0.0873], ["Ga", 0.749, 0.7495, 0.0861], ["As", 0.1318, 0.3749, 0.0426], ["As", 0.3806, 0.1326, 0.0399], ["As", 0.1202, 0.8852, 0.0376], ["As", 0.372, 0.6196, 0.0427], ["As", 0.6325, 0.3705, 0.0428], ["As", 0.8745, 0.1329, 0.0431], ["As", 0.6315, 0.8913, 0.0426], ["As", 0.8754, 0.6353, 0.0376], ["Ga", 0.0045, 0.2523, 0.9961], ["Ga", 0.2013, 0.066, 0.005], ["Ga", 0.9339, 0.8291, 0.0021], ["Ga", 0.3092, 0.4369, 0.0059], ["Ga", 0.5257, 0.2404, 0.9919], ["Ga", 0.7389, 0.0342, 0.9928], ["Ga", 0.5137, 0.7466, 0.0098], ["Ga", 0.7974, 0.4537, 0.0016], ["Sc", 0.971, 0.2344, 0.661], ["Sc", 0.8731, 0.229, 0.832], ["O", 0.5119, 0.124, 0.4813], ["Sc", 0.0955, 0.648, 0.6721], ["O", 0.1896, 0.2193, 0.5939], ["O", 0.7976, 0.6449, 0.5479], ["N", 0.1226, 0.1602, 0.9688], ["O", 0.2395, 0.9883, 0.6299], ["Sc", 0.8168, 0.0788, 0.5995], ["O", 0.3025, 0.7957, 0.571], ["Sc", 0.5691, 0.8114, 0.9058], ["Sc", 0.0963, 0.4402, 0.8625], ["Sc", 0.4441, 0.2939, 0.4868], ["O", 0.5352, 0.6975, 0.957], ["O", 0.4737, 0.6349, 0.566], ["O", 0.2975, 0.4317, 0.6083], ["N", 0.4191, 0.378, 0.9681], ["O", 0.7458, 0.9306, 0.6265], ["O", 0.4075, 0.4743, 0.7196], ["N", 0.4081, 0.8127, 0.7355], ["Sc", 0.3275, 0.9066, 0.6796], ["Sc", 0.5878, 0.8901, 0.7294], ["Sc", 0.0803, 0.4764, 0.766], ["Sc", 0.3992, 0.7069, 0.6155], ["O", 0.9655, 0.1187, 0.5517], ["O", 0.1933, 0.7601, 0.8623], ["O", 0.2666, 0.7317, 0.6635], ["N", 0.9726, 0.7466, 0.7056], ["Sc", 0.2674, 0.9856, 0.7727], ["Sc", 0.8634, 0.9762, 0.9054], ["O", 0.9446, 0.8465, 0.5483], ["Sc", 0.5229, 0.4578, 0.7678], ["Sc", 0.6656, 0.6339, 0.6718], ["O", 0.7424, 0.2103, 0.5603], ["O", 0.2916, 0.5456, 0.5267], ["O", 0.869, 0.829, 0.4558], ["Sc", 0.8519, 0.5488, 0.6038], ["Sc", 0.5428, 0.5178, 0.9491], ["Sc", 0.2507, 0.3802, 0.7041], ["Sc", 0.558, 0.5907, 0.8491], ["N", 0.9074, 0.3636, 0.9712], ["O", 0.0331, 0.9511, 0.4796], ["Sc", 0.3718, 0.2528, 0.6102], ["Sc", 0.3101, 0.8943, 0.8755], ["O", 0.9332, 0.8737, 0.8592], ["O", 0.6916, 0.1603, 0.6364], ["O", 0.4341, 0.5987, 0.7999], ["Sc", 0.7873, 0.8068, 0.5737], ["Sc", 0.3491, 0.6442, 0.7112], ["Sc", 0.7259, 0.5137, 0.5122], ["Sc", 0.2081, 0.2235, 0.5292], ["Sc", 0.4533, 0.7834, 0.797], ["Sc", 0.8881, 0.9978, 0.5138], ["O", 0.4894, 0.609, 0.6618], ["N", 0.6125, 0.8616, 0.795], ["O", 0.6281, 0.1392, 0.8425], ["O", 0.7114, 0.4975, 0.9524], ["Sc", 0.9012, 0.2956, 0.5431], ["O", 0.9114, 0.0844, 0.7955], ["O", 0.1324, 0.5673, 0.8175], ["Sc", 0.04, 0.0168, 0.832], ["Sc", 0.6491, 0.1045, 0.5233], ["O", 0.0891, 0.3652, 0.5369], ["O", 0.1776, 0.1055, 0.8022], ["O", 0.782, 0.1251, 0.4831], ["O", 0.3959, 0.1229, 0.7678], ["O", 0.2541, 0.5033, 0.8891], ["O", 0.4504, 0.9476, 0.9099], ["O", 0.1941, 0.1343, 0.4733], ["O", 0.6742, 0.6954, 0.8725], ["N", 0.1778, 0.5488, 0.7157], ["O", 0.013, 0.576, 0.4823], ["Sc", 0.3498, 0.9613, 0.585], ["N", 0.9579, 0.1278, 0.8794], ["Sc", 0.1064, 0.063, 0.5966], ["O", 0.4616, 0.8675, 0.6266], ["O", 0.7813, 0.4267, 0.563], ["O", 0.8867, 0.9827, 0.7147], ["O", 0.6697, 0.6255, 0.4623], ["O", 0.5902, 0.3275, 0.7203], ["Sc", 0.2876, 0.6232, 0.8484], ["O", 0.6774, 0.5461, 0.7277], ["O", 0.0934, 0.8747, 0.7918], ["O", 0.7198, 0.4676, 0.6467], ["Sc", 0.8113, 0.1185, 0.7468], ["N", 0.8555, 0.9292, 0.9683], ["O", 0.2756, 0.3502, 0.4724], ["O", 0.4523, 0.337, 0.8072], ["N", 0.8661, 0.6837, 0.8071], ["O", 0.9699, 0.073, 0.6349], ["O", 0.3803, 0.9362, 0.8197], ["Sc", 0.2856, 0.2448, 0.8044], ["O", 0.9446, 0.5149, 0.8806], ["Sc", 0.769, 0.382, 0.7321], ["O", 0.3949, 0.273, 0.6748], ["O", 0.859, 0.25, 0.7061], ["Sc", 0.5803, 0.0135, 0.6327], ["Sc", 0.5925, 0.3111, 0.8479], ["Sc", 0.8374, 0.8489, 0.6733], ["Sc", 0.121, 0.1521, 0.9046], ["Sc", 0.4263, 0.4685, 0.5596], ["O", 0.9884, 0.3703, 0.8186], ["O", 0.7683, 0.3461, 0.8673], ["O", 0.1186, 0.3266, 0.6665], ["N", 0.7322, 0.967, 0.5471], ["O", 0.2127, 0.2837, 0.8696], ["N", 0.7092, 0.7795, 0.7071], ["N", 0.1843, 0.7554, 0.4893], ["O", 0.6529, 0.4818, 0.8137], ["Sc", 0.0316, 0.7445, 0.8302], ["Sc", 0.5469, 0.0362, 0.804], ["O", 0.9, 0.4956, 0.755], ["N", 0.5435, 0.4396, 0.5005], ["N", 0.8457, 0.3809, 0.4779], ["O", 0.7707, 0.2794, 0.7818], ["O", 0.5225, 0.3642, 0.6083], ["Sc", 0.2079, 0.9606, 0.4912], ["Sc", 0.844, 0.4988, 0.8223], ["Sc", 0.3601, 0.3576, 0.9031], ["O", 0.4777, 0.2354, 0.8911], ["O", 0.3744, 0.282, 0.5429], ["O", 0.1949, 0.9598, 0.7171], ["O", 0.6319, 0.0708, 0.7488], ["O", 0.7964, 0.7007, 0.6301], ["Sc", 0.7556, 0.8174, 0.8373], ["Sc", 0.6962, 0.3218, 0.6077], ["Sc", 0.122, 0.3963, 0.6069], ["O", 0.4898, 0.0155, 0.6871], ["O", 0.9316, 0.3157, 0.608], ["Sc", 0.5137, 0.4192, 0.6712], ["O", 0.4352, 0.7325, 0.8655], ["Sc", 0.5728, 0.08, 0.9047], ["O", 0.1781, 0.0056, 0.8811], ["Sc", 0.0055, 0.7557, 0.4976], ["Sc", 0.0323, 0.8993, 0.7329], ["Sc", 0.1622, 0.4838, 0.4962], ["O", 0.4668, 0.0968, 0.5944], ["Sc", 0.4979, 0.1704, 0.7189], ["O", 0.509, 0.4715, 0.891], ["Sc", 0.3433, 0.7157, 0.5212], ["Sc", 0.8374, 0.4216, 0.9172], ["N", 0.6258, 0.1302, 0.9647], ["N", 0.3715, 0.8844, 0.4703], ["Sc", 0.8307, 0.6651, 0.7449], ["N", 0.6937, 0.9369, 0.8891], ["O", 0.0276, 0.5513, 0.6223], ["O", 0.2236, 0.0356, 0.5462], ["O", 0.2026, 0.3408, 0.7624]]}, "definitions": "The barrier for holes is the channel's valence edge less the insulator's, and that for electrons is the insulator's conduction edge less the channel's. By our own rule, the glass's valence edge passes over one filled level for every 20 anions, which in oxides usually puts it 0.2 to 0.7 eV under the highest, and with nitrogen can put it further. Its conduction edge passes over up to as many empty levels that are spread over fewer than ten atoms.", "run_times": ["r²SCAN and HSE06 on the channel's crystal in our DFT code (8 atoms): 46 s on 16 vCPUs (Intel Xeon).", "melt, quench and vibrations of the glass with PET-MAD, 6 runs (111 atoms): 2,150 to 3,052 s each on 4 vCPUs (AMD EPYC).", "r²SCAN relaxation of the glass in our DFT code, 6 runs (111 atoms): 110 to 564 s each on 16 vCPUs (AMD EPYC).", "levels of the glass in our DFT code, once with HSE06 and twice with dielectric-dependent PBE0, 6 runs (111 atoms): 247 to 531 s each on 16 vCPUs (AMD EPYC).", "melt and quench of the insulator on the channel with PET-MAD, 10 runs (236 atoms): 673 to 1,455 s each on 16 vCPUs (AMD EPYC, Intel Xeon).", "r²SCAN relaxation of the stack in our DFT code, 10 runs (236 atoms): 193 to 364 s each on 16 vCPUs (AMD EPYC)."]}